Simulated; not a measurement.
{"material": "amorphous SiO₂/largely crystalline HfO₂ with an oxide layer of 50% Lu and 50% Sc", "family": "dipole layers between amorphous silica and largely crystalline hafnia", "design": {"dopant": "Sc", "codopant": "Lu", "share": 50}, "added_cations_1e14_per_cm2": {"Lu": 3.63, "Sc": 3.63}, "method": "Learned potentials made this structure. NEP89 quenched the two films, and PET-MAD relaxed them, and then, with every mass set to 25 u, melted the middle of the stack at 5000 K, held it at 3200 K for 4.5 ps, cooled it to 1400 K in 9 ps and then to 100 K, and relaxed it. r²SCAN at 500 eV (PAW, Γ point, dipole correction) then relaxed it for up to 12 steps, towards 0.12 eV/Å. Atoms tagged 0 stayed where the potentials put them, and those tagged 2 moved as one body. The undoped stacks' and crystalline oxides' values were calculated beforehand in the DFT code, with the same PAW files. A threshold shift is the vacuum step of a blank, which is the same stack with a layer of HfO₂, less this stack's.", "check_against_measurements": "This method missed its check: for six elements, differences between mean shifts were 0.32 V off, where 0.25 was allowed and predicting no change gives 0.44. That supports a large change's direction, and not its size. The other quantities are unchecked. No measured shift was compared for Lu. Measured with Sc alone, in other stacks: −0.05 V for a whole film of its oxide, with fixed charge taken out (Adachi et al., ECS Transactions 11(4), 157, 2007).", "limits": "There is no silicon channel, gate metal or fixed charge, and the layer was put at the interface by hand. The potentials have no explicit long-range electrostatics. PET-MAD's energies favour large dipoles more than r²SCAN's do, so it probably exaggerates differences between layers. The slab's free faces can set its gap. The melt's height is fixed by an assumed volume for each oxide, which the added thickness mostly repeats.", "note": "This is one small glass. Its step scatters from glass to glass by 0.6 to 1.2 V, depending on the layer, so only the mean of many is a prediction. A state's shares are as the DFT code divides it among the atoms, and another division would give other shares.", "zero_of_the_shifts": "The blank only adds HfO₂ to HfO₂, which should shift nothing, yet its vacuum step lies 0.26 ± 0.05 V from that of the stack with no layer, for an unknown cause. So the zero of these shifts is unsure by about that much, and those from the blank were mostly more negative than the measured ones. This layer's mean shift is negative from the blank and positive from the stack with no layer, so the calculation doesn't show which way it moves a threshold.", "threshold_shift_of_all_cells_V": {"mean": -0.151, "standard_error": 0.079, "cells": 128, "mean_from_the_stack_with_no_layer": 0.113}, "r2SCAN": {"vacuum_step_hafnia_less_silica_eV": -0.134, "slab_gap_eV": 3.978, "highest_filled_state_shares": {"O": 0.96, "Si": 0.0, "Hf": 0.04, "Sc": 0.0, "Lu": 0.0}, "lowest_empty_state_shares": {"O": 0.5, "Si": 0.03, "Hf": 0.2, "Sc": 0.15, "Lu": 0.13}, "threshold_shift_V": -0.64, "largest_force_left_eV_per_angstrom": 0.241, "dopants": {"Lu": {"effective_coordination_number": 5.86, "oxygen_bond_angstrom": 2.256, "share_of_its_oxygens_on_Si": 0.5, "share_of_its_oxygens_on_Hf": 0.61}, "Sc": {"effective_coordination_number": 4.59, "oxygen_bond_angstrom": 2.058, "share_of_its_oxygens_on_Si": 0.37, "share_of_its_oxygens_on_Hf": 0.74}}, "Si_O_Si_bridges": 41, "oxygens_on_one_Si": 14, "O_O_bonds": 0}, "structure_from_the_learned_potentials": {"cell_angstrom": [10.5, 10.5, 29.0], "elements": "O O O O O O Si O O O O Si O Si O O O O O O Si Si O O O Si O O Si Si O O Si O O O Si Si O O O Si O Si O Si O O O O O Si Si Si O O Si Si O Si O Si O Si O O O Si O O O Si O O O Hf O O O Hf Hf Hf O O O Hf Hf O O O O O O O O O O O Hf O O Hf O Hf O Hf O O Hf Hf O O Hf O O Hf Hf Hf O O O O O Hf Hf Hf O O O O O O Hf O O O Hf Hf O O Hf Hf O O Sc O O Lu O Sc O O O Lu O O Lu O Lu Sc O O O Sc", "tags": "10001101011011010100010001101011110100110100101110011000110110110010001012112222121121221212222111111221211221212112211222212111121221121112221211111111111111111111", "positions_angstrom": [[5.896, 3.299, 15.32], [0.661, 9.747, 8.341], [6.392, 0.08, 6.076], [7.056, 6.276, 7.966], [7.929, 4.491, 13.105], [6.431, 4.445, 9.731], [3.548, 4.322, 8.588], [8.45, 9.581, 14.785], [1.014, 5.761, 5.718], [2.101, 8.026, 9.34], [5.109, 3.71, 12.028], [2.032, 4.522, 6.017], [5.726, 6.251, 11.498], [6.778, 9.269, 10.056], [0.21, 8.219, 6.223], [8.813, 2.042, 9.588], [8.786, 9.761, 7.066], [3.928, 5.16, 9.93], [6.623, 9.384, 8.49], [3.448, 2.837, 9.235], [7.683, 5.137, 8.897], [5.416, 7.727, 12.032], [4.848, 4.446, 7.619], [6.923, 8.059, 6.141], [3.56, 4.6, 5.365], [0.807, 7.02, 9.494], [8.937, 6.686, 12.298], [0.083, 6.417, 8.13], [1.837, 9.656, 9.464], [8.781, 2.547, 8.091], [9.924, 1.026, 11.757], [2.549, 4.943, 12.697], [0.933, 0.533, 12.181], [4.631, 1.649, 13.783], [0.452, 0.403, 5.963], [10.351, 4.638, 12.358], [10.4, 6.648, 6.52], [6.131, 1.59, 6.644], [1.214, 5.841, 10.516], [5.406, 8.913, 10.863], [1.228, 3.154, 5.568], [1.194, 5.607, 12.13], [7.602, 1.926, 7.203], [0.953, 1.858, 6.529], [8.985, 9.117, 12.408], [5.069, 4.354, 6.012], [8.662, 5.267, 10.263], [4.126, 7.84, 12.949], [7.636, 2.292, 11.852], [2.431, 1.623, 7.139], [10.278, 2.245, 7.583], [8.818, 5.095, 11.89], [8.53, 1.324, 10.988], [3.51, 1.493, 8.331], [5.62, 2.829, 5.692], [5.017, 1.381, 7.797], [7.663, 9.516, 13.378], [0.705, 8.626, 17.587], [8.871, 6.285, 6.033], [5.284, 4.826, 10.832], [1.386, 10.041, 10.957], [7.275, 6.494, 6.374], [10.227, 7.942, 10.296], [8.972, 7.911, 11.268], [2.263, 4.556, 7.629], [8.531, 4.134, 7.959], [7.618, 0.009, 10.632], [10.399, 9.663, 6.896], [6.222, 5.468, 5.62], [3.064, 0.186, 9.14], [1.083, 6.955, 13.072], [7.186, 9.444, 6.955], [8.052, 2.101, 14.973], [3.883, 10.282, 23.622], [5.892, 1.914, 17.568], [7.266, 7.112, 16.291], [9.119, 2.636, 21.621], [7.379, 7.842, 23.577], [7.385, 10.285, 23.625], [5.63, 3.884, 23.205], [5.695, 0.653, 19.094], [7.382, 1.225, 22.1], [10.321, 9.175, 18.82], [8.615, 7.2, 17.828], [3.88, 2.59, 23.572], [7.472, 3.171, 16.629], [3.885, 6.47, 22.099], [9.132, 0.106, 21.811], [2.866, 8.452, 15.118], [3.879, 5.033, 23.63], [2.218, 9.228, 17.583], [2.125, 2.63, 21.62], [0.385, 5.029, 23.635], [9.127, 7.884, 21.619], [5.634, 0.107, 21.808], [2.95, 3.416, 15.015], [8.686, 1.559, 17.551], [0.498, 1.628, 15.62], [2.392, 2.513, 19.327], [7.374, 6.76, 20.034], [9.571, 3.988, 16.379], [5.634, 9.135, 23.197], [5.628, 2.633, 21.617], [6.526, 2.476, 13.476], [7.38, 5.034, 23.634], [9.058, 2.27, 19.428], [4.07, 0.114, 15.893], [0.375, 2.587, 23.575], [9.129, 3.884, 23.209], [5.65, 7.757, 19.522], [5.634, 5.354, 21.815], [7.122, 9.356, 19.434], [7.382, 6.473, 22.105], [3.851, 6.844, 19.853], [0.894, 5.15, 15.082], [2.136, 9.132, 23.198], [0.386, 6.467, 22.102], [8.735, 8.272, 19.611], [8.954, 6.957, 15.067], [2.141, 7.879, 21.613], [7.374, 2.591, 23.578], [3.889, 7.84, 23.57], [9.133, 5.357, 21.822], [2.395, 5.945, 18.745], [3.882, 1.221, 22.097], [9.826, 5.484, 18.152], [0.267, 6.174, 19.804], [0.756, 7.007, 17.465], [5.716, 8.4, 15.557], [0.39, 7.838, 23.569], [1.061, 4.33, 18.012], [2.134, 5.352, 21.812], [9.133, 9.136, 23.202], [0.466, 1.78, 19.796], [7.385, 1.363, 19.998], [0.383, 10.279, 23.628], [1.222, 3.43, 16.157], [4.085, 8.347, 16.852], [3.944, 1.317, 19.878], [2.13, 0.104, 21.809], [0.381, 1.219, 22.102], [2.131, 3.883, 23.205], [4.797, 9.404, 18.521], [5.635, 7.882, 21.613], [9.301, 5.066, 14.703], [3.211, 4.257, 19.333], [2.588, 2.149, 17.321], [1.94, 10.471, 15.702], [8.515, 4.033, 18.759], [9.264, 0.711, 15.843], [0.932, 10.171, 13.594], [6.639, 8.274, 13.054], [1.951, 1.761, 12.363], [10.323, 8.35, 14.174], [7.679, 7.952, 10.34], [6.673, 0.278, 13.334], [2.657, 6.299, 14.559], [0.102, 9.334, 16.193], [4.76, 9.672, 14.082], [4.358, 2.164, 15.968], [5.746, 7.066, 17.672], [7.393, 5.184, 16.139], [3.247, 6.452, 16.95], [3.29, 3.022, 12.988]]}, "structure_after_r2SCAN": {"cell_angstrom": [10.5, 10.5, 29.0], "elements": "O O O O O O Si O O O O Si O Si O O O O O O Si Si O O O Si O O Si Si O O Si O O O Si Si O O O Si O Si O Si O O O O O Si Si Si O O Si Si O Si O Si O Si O O O Si O O O Si O O O Hf O O O Hf Hf Hf O O O Hf Hf O O O O O O O O O O O Hf O O Hf O Hf O Hf O O Hf Hf O O Hf O O Hf Hf Hf O O O O O Hf Hf Hf O O O O O O Hf O O O Hf Hf O O Hf Hf O O Sc O O Lu O Sc O O O Lu O O Lu O Lu Sc O O O Sc", "tags": "10001101011011010100010001101011110100110100101110011000110110110010001012112222121121221212222111111221211221212112211222212111121221121112221211111111111111111111", "positions_angstrom": [[5.641, 3.685, 15.048], [0.661, 9.747, 8.341], [6.392, 0.08, 6.076], [7.056, 6.276, 7.966], [7.86, 4.48, 12.954], [6.42, 4.5, 9.737], [3.548, 4.322, 8.588], [8.134, 9.654, 14.891], [1.014, 5.761, 5.718], [2.069, 8.068, 9.404], [5.022, 3.821, 11.953], [2.032, 4.522, 6.017], [5.656, 6.326, 11.472], [6.788, 9.273, 10.057], [0.21, 8.219, 6.223], [8.84, 2.061, 9.576], [8.786, 9.761, 7.066], [3.896, 5.225, 9.88], [6.623, 9.384, 8.49], [3.448, 2.837, 9.235], [7.683, 5.137, 8.897], [5.403, 7.785, 12.054], [4.848, 4.446, 7.619], [6.923, 8.059, 6.141], [3.56, 4.6, 5.365], [0.766, 7.06, 9.504], [8.845, 6.677, 12.3], [0.083, 6.417, 8.13], [1.807, 9.696, 9.483], [8.781, 2.547, 8.091], [9.779, 1.161, 11.792], [2.536, 5.139, 12.676], [0.84, 0.776, 12.059], [4.529, 1.802, 13.59], [0.452, 0.403, 5.963], [10.335, 4.745, 12.362], [10.4, 6.648, 6.52], [6.131, 1.59, 6.644], [1.183, 5.849, 10.476], [5.418, 8.981, 10.895], [1.228, 3.154, 5.568], [1.158, 5.735, 12.099], [7.602, 1.926, 7.203], [0.953, 1.858, 6.529], [8.946, 9.161, 12.504], [5.069, 4.354, 6.012], [8.699, 5.29, 10.2], [4.063, 7.98, 12.901], [7.403, 2.335, 11.654], [2.431, 1.623, 7.139], [10.278, 2.245, 7.583], [8.793, 5.108, 11.808], [8.425, 1.378, 10.949], [3.51, 1.493, 8.331], [5.62, 2.829, 5.692], [5.017, 1.381, 7.797], [7.529, 9.531, 13.404], [0.584, 9.108, 17.515], [8.871, 6.285, 6.033], [5.245, 4.921, 10.784], [1.276, 10.159, 10.929], [7.275, 6.494, 6.374], [10.183, 7.954, 10.334], [8.948, 7.961, 11.346], [2.263, 4.556, 7.629], [8.531, 4.134, 7.959], [7.65, 0.008, 10.57], [10.399, 9.663, 6.896], [6.222, 5.468, 5.62], [3.064, 0.186, 9.14], [0.989, 7.155, 12.915], [7.186, 9.444, 6.955], [7.711, 2.275, 14.862], [3.547, 10.813, 23.384], [5.618, 2.368, 17.362], [7.135, 7.629, 15.965], [8.784, 3.167, 21.383], [7.044, 8.373, 23.339], [7.05, 10.816, 23.387], [5.295, 4.414, 22.967], [5.422, 1.164, 18.932], [7.046, 1.756, 21.862], [10.162, 9.639, 18.717], [8.398, 7.739, 17.553], [3.545, 3.12, 23.334], [7.263, 3.656, 16.36], [3.55, 7.0, 21.861], [8.797, 0.636, 21.573], [2.448, 8.816, 14.916], [3.544, 5.564, 23.392], [2.09, 9.693, 17.45], [1.79, 3.16, 21.382], [0.05, 5.56, 23.397], [8.792, 8.414, 21.381], [5.299, 0.637, 21.57], [2.554, 3.161, 14.784], [8.394, 2.025, 17.403], [0.081, 1.972, 15.488], [2.074, 2.971, 19.13], [7.078, 7.255, 19.788], [9.332, 4.304, 16.0], [5.299, 9.666, 22.959], [5.292, 3.164, 21.379], [6.403, 2.666, 13.307], [7.045, 5.565, 23.396], [8.738, 2.846, 19.221], [3.872, 0.409, 15.701], [0.04, 3.118, 23.337], [8.794, 4.415, 22.971], [5.429, 8.28, 19.283], [5.298, 5.885, 21.577], [6.906, 9.867, 19.24], [7.047, 7.004, 21.867], [3.588, 7.332, 19.52], [0.926, 5.454, 14.969], [1.8, 9.662, 22.96], [0.05, 6.998, 21.864], [8.516, 8.722, 19.382], [9.091, 7.287, 15.032], [1.806, 8.409, 21.375], [7.039, 3.122, 23.34], [3.554, 8.371, 23.332], [8.798, 5.888, 21.585], [2.369, 6.326, 18.296], [3.546, 1.751, 21.859], [9.578, 6.049, 17.926], [-0.394, 6.792, 19.612], [0.69, 7.479, 17.374], [5.431, 8.831, 15.237], [0.055, 8.368, 23.331], [0.768, 4.785, 17.84], [1.798, 5.882, 21.574], [8.798, 9.667, 22.965], [0.127, 2.297, 19.588], [7.072, 1.934, 19.782], [0.048, 10.809, 23.39], [0.908, 3.722, 16.008], [3.935, 8.878, 16.623], [3.622, 1.794, 19.664], [1.795, 0.634, 21.571], [0.046, 1.75, 21.864], [1.796, 4.414, 22.967], [4.587, 9.927, 18.284], [5.299, 8.413, 21.375], [9.343, 5.488, 14.428], [3.084, 4.629, 18.926], [2.207, 2.423, 17.176], [1.708, 11.07, 15.652], [8.228, 4.552, 18.38], [8.933, 0.98, 15.825], [0.925, 10.578, 13.529], [6.671, 8.167, 13.059], [1.836, 2.025, 11.978], [10.531, 8.674, 14.214], [7.673, 7.963, 10.378], [6.537, 0.266, 13.152], [2.698, 6.736, 14.38], [-0.059, 9.802, 16.137], [4.472, 10.081, 13.795], [4.215, 2.451, 15.768], [5.622, 7.685, 17.398], [7.152, 5.689, 15.854], [3.233, 6.824, 16.582], [3.146, 3.167, 12.825]]}, "run_times": ["melt and quench of 2 cells with the learned potential PET-MAD, 64 runs (164 atoms): 2,068 to 5,318 s each on 4 vCPUs (AMD EPYC, Intel Xeon).", "r²SCAN relaxation, 128 runs (164 atoms): 130 to 958 s each on 16 vCPUs (AMD EPYC, Intel Xeon).", "HSE06 single point, 4 runs (164 atoms): 495 to 709 s each on 16 vCPUs (AMD EPYC)."]}